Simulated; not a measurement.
{"formula": "La3Ni8Zn3", "space_group": "Immm", "property": "orbital make-up of the electronic states", "method": {"name": "r²SCAN, with Löwdin's projections of the states", "program": "our DFT code", "known_error": "In our tests on 61 crystals, our DFT code and VASP agreed within 0.05 eV on a centre and 1 point on a share nine times in ten, but another choice of orbitals often changes a share by 10 to 60% of itself, and typically moves a centre by 0.1 eV, or by 0.3 for an early metal's d and 0.7 for a metal's p."}, "notes": ["Our DFT code projects the states on free atoms' orbitals, made orthogonal by Löwdin's method, and our own script averages over energy, so counts and shares are approximate.", "A shell's centre is the mean energy of the middle 80% of its filled states, over all its element's atoms, and its marks are the means around their 10% and 90% points. Its count includes its share of the bonds, so a formally empty shell has one too.", "In our tests against measurement (in arXiv:1505.05245 and arXiv:2007.11150), r²SCAN put the d states of Zn and Cd 1.6 to 3.2 eV too high.", "Energies are from the Fermi level, and states are counted down to −12 eV, or −17 for La 5d and Zn 3d. A shell may have gaps between its marks, so its centre is a mean and needn't be a level. Weight in a distant band can pull a mark far out, and the centre too.", "Densities of states are of both spins, and are converged to about 5%, except beside narrow peaks and in dips. Those at the Fermi level are averaged over about 0.1 eV, so beside a steep edge they take in its tail.", "The rest of the states lies in shells that aren't named, such as most elements' outer s, or in no orbital, as between the atoms. Most metals' empty p shells aren't projected on, so their neighbours' counts and shares take in part of that weight.", "The d shell of La is wide enough to take in part of the neighbours' states, so its weight in the filled states and at the Fermi level can be too high.", "The f shell of La is empty in the free atom, so its count is mixed in from other states, and its weight in the filled states and at the Fermi level depends much on the projection."], "values": {"filled_shells": {"La 5d": {"electrons_per_atom": 2.5, "centre_eV": -2.63, "lower_mark_eV": -5.3, "upper_mark_eV": -0.5}, "La 4f": {"electrons_per_atom": 0.2, "centre_eV": -1.78, "lower_mark_eV": -3.5, "upper_mark_eV": -0.5}, "Ni 3d": {"electrons_per_atom": 8.9, "centre_eV": -1.83, "lower_mark_eV": -3.1, "upper_mark_eV": -0.7}, "Zn 3d": {"electrons_per_atom": 9.9, "centre_eV": -7.41, "lower_mark_eV": -7.7, "upper_mark_eV": -7.1}}, "states_at_the_fermi_level_per_eV_per_atom": 0.61, "mean_states_per_eV_per_atom_in_ranges_from_the_fermi_level": {"−1.5 to 0 eV": 1.48, "−0.3 to 0 eV": 0.73, "0 to 0.3 eV": 0.63, "0 to 1.5 eV": 0.61}, "shares_at_the_fermi_level_percent": {"Ni 3d": 54, "La 5d": 23, "La 4f": 2, "the rest": 21}, "states_at_the_fermi_level_per_eV_per_atom_of_its_element": {"La 5d": 0.65, "La 4f": 0.058, "Ni 3d": 0.58, "Zn 3d": 0.012}}, "structure": {"cell": {"a": 4.096, "b": 9.214, "c": 12.338}, "sites": [["La", "2a", 0, 0, 0], ["La", "4i", 0, 0, 0.2929], ["Ni", "8l", 0, 0.2745, 0.1054], ["Ni", "8l", 0, 0.2922, 0.3011], ["Zn", "2d", 0.5, 0, 0.5], ["Zn", "4h", 0, 0.2248, 0.5]], "relaxed_in": "r²SCAN", "starting_structure": "a calculated one from the Alexandria database"}, "ground_state": {"method": "r²SCAN", "program": "our DFT code", "energy_above_hull_meV_per_atom": 60, "magnetic_order": "none"}, "notes_on_the_results": {"notes": ["Within 1.5 eV of the Fermi level the density of states, per eV and atom and averaged over about 0.1 eV, is highest (2.34) at the lower end of that range. Within 1.5 eV of the Fermi level it is lowest (0.53) at +1.20 eV."]}, "run_times": {"this_property": ["Our DFT code, r²SCAN single point with density of states (14 atoms, 10×10×10 k-mesh, 18×18×18 k-mesh for the density of states): 90 s on 16 vCPUs (AMD EPYC)."]}}